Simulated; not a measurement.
{"formula": "K2NaLuF6", "space_group": "Fm-3m", "property": "elastic stiffness", "method": {"name": "r²SCAN, from the stresses under strains of about 1% with the atoms relaxed, at 0 K", "program": "dft", "known_error": "In our tests of r²SCAN on semiconductors and insulators without moments, the bulk modulus was typically 6% from the measured one (167 crystals), and the shear modulus 4%, mostly too high (57)."}, "notes": ["The constants are the independent ones, in Voigt's notation.", "The first three moduli are a polycrystal's, as Hill's means of Reuss's and Voigt's bounds, and they give the sound speeds and the Debye temperature. The hydrostatic bulk modulus is a single crystal's, in the limit of zero pressure. The minimum conductivity is Cahill's estimate of what vibrations alone would carry in the same solid fully disordered, at high temperature, and isn't the crystal's.", "An elastically stable crystal can still have unstable vibrations.", "The remaining notes are on the crystal's structure and ground state.", "r²SCAN puts Lu's filled 4f levels above fluorine's 2p band, so a fluoride's gap can be too narrow in r²SCAN. In our tests two Lu fluorides' gaps lay 1.2 to 1.3 eV under those with Y in place of Lu, against 0.2 to 0.3 in HSE06.", "The gap of a halide in r²SCAN is typically 25 to 35% too narrow, by our tests."], "structure": {"cell": {"a": 8.648}, "sites": [["K", "8c", 0.25, 0.25, 0.25], ["Na", "4a", 0, 0, 0], ["Lu", "4b", 0.5, 0.5, 0.5], ["F", "24e", 0.2557, 0, 0]], "relaxed_in": "r²SCAN", "starting_structure": "a calculated one from the Open Quantum Materials Database"}, "values": {"bulk_modulus_GPa": 44.0, "shear_modulus_GPa": 24.3, "young_modulus_GPa": 61.6, "poisson_ratio": 0.27, "elastically_stable": true, "elastic_constants_GPa": {"C11": 95.2, "C12": 18.4, "C44": 17.7}, "density_g_per_cm3": 4.01, "hydrostatic_bulk_modulus_GPa": 44.0, "bulk_modulus_bounds_GPa": [44.0, 44.0], "shear_modulus_bounds_GPa": [22.6, 26.0], "universal_anisotropy_index": 0.74, "bulk_over_shear_modulus": 1.81, "young_moduli_along_x_y_z_GPa": [89.2, 89.2, 89.2], "linear_compressibilities_along_x_y_z_per_TPa": [7.58, 7.58, 7.58], "longitudinal_sound_speed_km_per_s": 4.37, "transverse_sound_speed_km_per_s": 2.46, "mean_sound_speed_km_per_s": 2.74, "debye_temperature_K": 323, "minimum_lattice_thermal_conductivity_W_per_m_K": 0.81}, "ground_state": {"method": "r²SCAN", "program": "dft", "energy_above_hull_meV_per_atom": 30, "magnetic_order": "none"}, "notes_on_the_results": {"notes": ["The remaining notes are on the crystal's structure and ground state.", "Another structure of this formula, one built by analogy with a form of K₂NaInF₆, in space group P2_1/c, lies 18 meV per atom below the crystal."]}, "run_times": {"this_property": ["r²SCAN relaxation in a fixed cell for the elastic constants, 2 runs (10 atoms, 5×5×5 k-mesh, 3 steps): 15 to 16 s each on 4 vCPUs (Intel Xeon)."]}}